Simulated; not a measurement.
{"formula": "K2CrCl5·H2O", "space_group": "Pnma", "property": "lattice thermal conductivity", "of": {"temperature_K": 300}, "method": {"name": "the phonons' Boltzmann equation with three-phonon, four-phonon and isotope scattering but none by spins, and wave-like tunnelling between branches, on forces from r²SCAN+U", "program": "The DFT code, phono3py 4.13 and FourPhonon 1.3, with our own scripts for the force constants", "known_error": "In our tests near 300 K, some in PBEsol, crystals that were too anharmonic for this method or had imaginary modes came out at 0.3 to 4 times the measured value."}, "notes": ["The crystal is taken as perfectly ordered, and any mixing of its elements on one kind of site, as in a solid solution, would usually lower the conductivity, and greatly if their masses differ widely.", "The forces are those of the antiferromagnetic state that was calculated, at 0 K. Heat that the spins carry is left out, and so is their scattering of phonons. That scattering would lower the lattice's part, above all where the spins are disordered. In our test at 300 K, MnF₂, MnO and MnTe, and NiO and Fe₂O₃ with a U, came out at 0.7 to 1.4 times their measured conductivities, but Cr₂O₃ at 3.4 times.", "An element's sites are numbered in the order in which the structure lists them.", "Wavevectors q are in the reciprocal axes of the conventional cell.", "The remaining notes are on the crystal's structure and ground state.", "In our tests on five chlorides and bromides, the gap in r²SCAN with a U was up to 1.5 eV too narrow.", "r²SCAN+U can choose the wrong magnetic order, or give one to a crystal that really has none."], "caution": "Some of these results are doubtful; see the notes after them.", "structure": {"cell": {"a": 13.546, "b": 9.243, "c": 7.419}, "sites": [["K", "8d", 0.1522, 0.0016, 0.1254], ["Cr", "4c", 0.3948, 0.25, 0.1938], ["O", "4c", 0.0199, 0.25, 0.4519], ["H", "8d", 0.0371, 0.1647, 0.5235], ["Cl", "4c", 0.2521, 0.25, 0.3713], ["Cl", "4c", 0.2993, 0.25, 0.9267], ["Cl", "4c", 0.492, 0.25, 0.4599], ["Cl", "8d", 0.1001, 0.0047, 0.6937]], "relaxed_in": "r²SCAN+U (U = 1 eV on Cr)", "starting_structure": "a calculated one from the Materials Project"}, "values": {"conductivity_W_per_m_K": null}, "ground_state": {"method": "r²SCAN+U", "program": "dft", "energy_above_hull_meV_per_atom": 0, "magnetic_order": "antiferromagnetic"}, "notes_on_the_results": {"notes": ["The conductivity isn't settled, since the calculation gives its phonons a mean width of 14.5% of their frequencies, which is too wide for the method, whose limit is 8%. That width may be the method's error, since the crystal has stiff bonds, with phonons up to 3486 cm⁻¹, and where such bonds swing, as in a molecular ion, this method can overstate four-phonon scattering. Without four-phonon scattering, whose calculated rates are unsure once they are so high, the mean width would be 6.2%. The fitted force constants give no imaginary phonon.", "The solution itself came to 0.56 W/(m K), as a mean over directions. That and the figures below may be far off, and count as no values. In our tests, crystals that were too anharmonic mostly came out at 0.4 to 0.9 times their measured conductivities, but CuI at 4 times. The force constants were fitted to the forces in 36 randomly displaced supercells, with Born charges found by perturbation theory with PBEsol+U, on the crystal as relaxed in that, with a U of 2.8 eV on Cr.", "By direction, the solution came to 0.39 W/(m K) along a, 0.82 along b and 0.47 along c.", "The heat capacity is 1.59 MJ/(m³ K). In displacements as large as classical thermal motion's, the cubic forces are 21% of the harmonic ones. The strongest bonds set that figure, which says little of a loosely held atom. Over all the modes, most of which carry little heat, the phonons' widths are on average 14.5% of their frequencies, and would be 6.2% without four-phonon scattering. Four-phonon collisions make 23% of the scattering of those that carry the heat.", "Half of the heat is carried by phonons below 25 cm⁻¹, and nine tenths below 185, in a spectrum that reaches 3486 and whose widest gap runs from 1617 to 3417. Half is carried by free paths of over 7.1 nm, in modes that hold 0.41% of the heat capacity. Half is carried by phonons that are faster than 1.9 km/s, and half by those that live longer than 3.3 ps. These medians follow whichever modes still carry the heat, so more scattering can raise them. Those figures are of the mean over directions. In the worst one, half of the heat is carried by modes that hold 0.20% of the heat capacity, and the carriers' velocities have a median component that way of 1.6 km/s, and their lifetimes a median of 4.0 ps. In the best, those are 0.27%, 1.7 km/s and 3.1 ps.", "By frequency, in steps of 50 cm⁻¹ from zero, the shares of the heat are 78, 9, 3, 2, 3 and 2%, with 4% above 300. By branch, counted from the lowest at each wavevector, the first 6 carry 34, 19, 18, 1, 1 and 0%, and the other 126 together 26%.", "These are the 8 modes with the largest shares of the heat on this mesh of 105 wavevectors, each with its number of equivalent wavevectors, its frequency, speed and lifetime, and their joint share: branch 3 at q = (0, 1/5, 0), ×2, 25 cm⁻¹, 3.4 km/s, 10 ps, 8.3%; branch 1 at q = (0, 1/5, 1/7), ×4, 12 cm⁻¹, 1.9 km/s, 13 ps, 5.2%; branch 3 at q = (0, 0, 1/7), ×2, 17 cm⁻¹, 2.6 km/s, 11 ps, 4.4%; branch 1 at q = (1/3, 1/5, 1/7), ×8, 21 cm⁻¹, 1.9 km/s, 4.9 ps, 4.1%; branch 1 at q = (0, 0, 1/7), ×2, 14 cm⁻¹, 2.1 km/s, 15 ps, 3.8%; branch 1 at q = (1/3, 0, 0), ×2, 17 cm⁻¹, 2.0 km/s, 9.0 ps, 3.3%; branch 2 at q = (0, 1/5, 0), ×2, 18 cm⁻¹, 2.4 km/s, 7.1 ps, 2.8%; branch 1 at q = (1/3, 1/5, 0), ×4, 20 cm⁻¹, 1.8 km/s, 6.9 ps, 2.8%. The modes nearest Γ also stand for the longer waves that the mesh misses, so their shares, and those of the lowest frequencies, depend on the mesh. The four-phonon rates are sampled at random, so the lifetime and share of a mode that is scattered mostly that way can be far off.", "It would be 15% higher without four-phonon scattering, 1% higher with one isotope of each element, and the same by relaxation times. Tunnelling between modes gives 61% of it, or 0.34 W/(m K), which is left out of the shares of the heat above. Our own correction for the longest sound waves, which phono3py's mesh samples poorly, gives 8% of the conductivity. In grains of 100 nm, whose walls scatter every phonon, it is 0.53 W/(m K), or 95% as much. That includes 0.34 W/(m K) of tunnelling, which was calculated again with the walls' scattering added to the modes' widths. Of the heat in those grains, tunnelling aside, half is carried below 26 cm⁻¹ and nine tenths below 199, and the lowest three branches carry 68%. With tunnelling, the conductivity within such a grain is 0.38 W/(m K) along a, 0.78 along b and 0.45 along c. Tunnelling isn't calculated again for the mean values without four-phonon scattering and with one isotope of each element, but is held at 0.34 W/(m K).", "By the fitted force constants, the lowest optical mode at Γ is 36 cm⁻¹, with 77% of its kinetic energy on Cl (42% on Cl4 and 18% on Cl2) and 22% on K; and the lowest mode of the waves that double the cell, at q = (1/2, 0, 0), is 25 cm⁻¹, moving the atoms mostly along c, with 54% of its kinetic energy on Cl (20% on Cl4 and 12% on Cl1), 26% on K and 15% on Cr. Under 40 cm⁻¹ the fit can be off by tens of cm⁻¹, and can hide a weak instability. A mode can be low because its atoms are heavy, so these shares needn't show which atom is held most loosely.", "At 300 K its phonons are strongly damped. Heat then also shifts their frequencies, which is left out, and can change the value by a third or more. The widths and the four-phonon share may be too high, and the conductivity too low, since the crystal has stiff bonds, with phonons up to 3486 cm⁻¹, and where such bonds swing, as in a molecular ion, this method can overstate four-phonon scattering. Hydrogen's zero-point motion is large, and its effect on the force constants is left out. In our test, r²SCAN gave LiH 1.5 times its measured conductivity, and NaH 3 times a pressed pellet's.", "A separate calculation of its harmonic spectrum, by frozen waves, found no imaginary mode at its own wavevectors."]}, "run_times": {"this_property": ["Drawing of randomly displaced supercells: 3 s on 4 vCPUs (AMD EPYC).", "r²SCAN+U single point, 40 runs (spin-polarised): from 15 s (132 atoms, 1 k-point) to 2.8 min (220 atoms, 2 k-points) on 16 vCPUs, summing to 40 min.", "PBEsol+U single point (44 atoms, 12 k-points, spin-polarised): 2.4 min on 4 vCPUs (Intel Xeon).", "PBEsol+U single point (44 atoms, 48 k-points, spin-polarised): 32 s on 16 vCPUs (AMD EPYC).", "PBEsol+U relaxation (44 atoms, 12 k-points, spin-polarised, 7 steps): 63 s on 16 vCPUs (Intel Xeon).", "PBEsol+U single point with band energies, 2 runs (44 atoms, 48 k-points, spin-polarised): 2.0 min (bands at 29 k-points) and 2.6 min (bands at 50 k-points) on 16 vCPUs (Intel Xeon).", "PBEsol+U DFPT permittivity and Born charges with their ground state (44 atoms, 18 k-points, further k-points of its own for the field's response, spin-polarised): 2.3 min on 16 vCPUs (Intel Xeon).", "phono3py and FourPhonon, phonon Boltzmann transport with three-phonon scattering and randomly sampled four-phonon processes, after a fit of force constants to given forces (44 atoms, 105 three-phonon q-points): 8.4 min on 16 vCPUs (AMD EPYC).", "Together these used 15 vCPU-hours."]}}